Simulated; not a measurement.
{"formula": "BaCaCuF6", "space_group": "Imma", "property": "band gap and magnetic moments under pressure", "method": {"name": "r²SCAN, from cells of slightly less and more volume with the shape and atoms relaxed, at 0 K", "program": "dft", "known_error": "In our tests of r²SCAN on nine mostly stiff crystals without moments, the gap's dE/d ln V was on average 1.0 eV from the measured one and its dE/dP 7 meV per GPa, though a soft crystal's error per GPa can be many times that, and those tests say nothing of a magnet's slopes."}, "notes": ["The remaining notes are on the crystal's structure and ground state.", "r²SCAN can choose the wrong magnetic order, or give one to a crystal that really has none."], "caution": "The crystal's structure or ground state is in some doubt; see the notes after the results.", "values": {"gap_slope_with_pressure_meV_per_GPa": -24.7, "gap_slope_with_log_volume_eV": 1.71, "least_direct_gap_slope_with_log_volume_eV": 1.65, "log_moment_slope_with_log_volume": 0.05, "hydrostatic_bulk_modulus_GPa": 69.0}, "structure": {"cell": {"a": 7.209, "b": 7.352, "c": 9.963}, "sites": [["Ba", "4e", 0, 0.25, 0.664], ["Ca", "4c", 0.25, 0.25, 0.25], ["Cu", "4a", 0, 0, 0], ["F", "4e", 0, 0.25, 0.1148], ["F", "4e", 0, 0.25, 0.3924], ["F", "16j", 0.1893, 0.0507, 0.868]], "relaxed_in": "r²SCAN", "starting_structure": "a calculated one from the Alexandria database"}, "ground_state": {"method": "r²SCAN", "program": "dft", "energy_above_hull_meV_per_atom": 69, "band_gap_eV": 1.34, "magnetic_order": "antiferromagnetic"}, "notes_on_the_results": {"notes": ["With 2% less and more volume (steps of 0.02 in ln V), and the shape and atoms relaxed, in the same magnetic order, the pressure changes by +1.45 and −1.31 GPa, which is a bulk modulus of 69.0 GPa. Each 1% of volume changes a by 0.14%, b by 0.62% and c by 0.24%.", "The r²SCAN gap changes by −33 meV when squeezed and by +35 meV when stretched, so dE/d ln V is 1.71 eV and dE/dP is −24.7 meV per GPa.", "The least direct gap changes by −32 meV when squeezed and by +34 meV when stretched, so its dE/d ln V is 1.65 eV and its dE/dP is −23.9 meV per GPa.", "The integral of the spin density's size, which is 0.12 μB per atom, changes by −0.10% when squeezed and by +0.10% when stretched, so d ln m/d ln V is 0.05.", "The remaining notes are on the crystal's structure and ground state.", "Without a U, the gap in r²SCAN of a compound with moments on an open d shell can be several times too narrow."]}, "run_times": {"this_property": ["r²SCAN relaxation in a fixed cell, 6 runs (18 atoms, 144 k-points, spin-polarised): from 31 s to 70 s (both of those: 3 steps) on 16 vCPUs (Intel Xeon), summing to 4.7 min.", "r²SCAN single point with band energies, 3 runs (18 atoms, 144 k-points, bands at 27 k-points, spin-polarised): 30 to 39 s each on 16 vCPUs (Intel Xeon), summing to 1.8 min.", "Together these used 1.7 vCPU-hours."]}}